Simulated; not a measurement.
{"material": "amorphous Si₀.₉Mg₀.₁O₁.₉ on monolayer WS₂", "family": "amorphous insulators on monolayer channels", "design": {"channel": "WS2", "host": "Si", "guest": "Mg", "share": 0.1, "nitrogen": 0}, "what": "one periodic stack of amorphous Si₀.₉Mg₀.₁O₁.₉ and monolayer WS₂, with two interfaces", "formula": "Mg4W12H8O88S24Si40", "method": "A stack is periodic, with one perfect trigonal prismatic sheet of 12 formula units between the two faces of a film of the insulator. The film was melted and quenched alone by the learned potential PET-MAD, with every mass set to 25 u, and four hydrogens on each face, which extra anions balance (two H₂O in an oxide). Restraints kept it within 21 Å, the anions apart, and each hydrogen on an anion near its face. That potential, with D3's dispersion, laid the sheet on the film and set the stack's height. Then r²SCAN+rVV10 relaxed its atoms for up to about eight steps at Γ, and r²SCAN at one other k-point lined up the sheet and the film's middle by the potentials at their atoms. The insulator's edges are medians over 6 cells of the glass alone, which PET-MAD quenched and r²SCAN relaxed. They are from PBE0 with 1/ε∞ of exact exchange, in one snapshot of PET-MAD's zero-point and 300 K vibrations. The sheet is cut from the 2H crystal, as r²SCAN+rVV10 relaxes that. Its edges are the free sheet's in HSE06, each moved as spin–orbit coupling moves r²SCAN's. The code is our DFT code, but for the crystal, the spin–orbit shifts and the glass's ε∞, which are VASP's.", "check_against_measurements": {"summary": "This method failed its check, against 20 barriers for holes by photoemission on MoS₂ and WS₂ of one or more layers. A change of insulator was 1.31 eV off (root mean square), where 0.5 was allowed and predicting no change gives 1.28. The values were 1.0 eV off, and the worst, one each of TiO₂ and ZnO, 2.5 eV. Three changes of channel on silica were 0.95 eV off, against 0.57. Six conduction edges by internal photoemission were from 0.4 eV too low to 1.4 eV too high. These figures are from before hydrogen was tethered to the anions in the melt. The channel's gap, which the barrier for electrons subtracts, is unchecked, as are the density, the permittivity and the bonds.", "properties": {}}, "caveats": ["The barriers rest on the dipoles of the film's faces, which the potential and the assumed amount of hydrogen set, and the standard errors leave that out. The potential feels no long-range field, and nothing keeps a film unpolarised. So a stack's barriers are for the film's middle, between faces whose own can differ by 2 eV. An insulator that is grown on a sheet may meet it quite differently, and its screening of the sheet's gap isn't included.", "A stack has a gap if r²SCAN gives it over 0.3 eV at its one k-point. The others are averaged in, and the mean is unsound if they are the majority.", "By our own rule, a cell is partly crystallised if its cations' strongest Bragg peak is over half a perfect crystal's. Glassy ones have 0.15 to 0.4 of it, and some lie between.", "The hybrid's gaps of these glasses can miss those of real films by about 2 eV either way. Silica's is 9.9 eV against a measured 8.9 (Afanas'ev and Stesmans, 2000).", "The quick quench leaves defects in some films, such as molecules of water, or silicon with under four anions."], "against_photoemission": "This very pair wasn't compared. In the check's SiO₂ on monolayer WS₂, the barrier for holes is 0.97 eV above one group's measured value. In the check's SiO₂ on multilayer WS₂, the insulator's conduction edge over the channel's valence edge is 0.59 eV above one group's measured value, and the barrier for holes is 0.85 eV above one group's measured value. This design may miss by another amount.", "this_stack": {"electron_barrier_ev": 2.263, "hole_barrier_ev": 4.511, "r2scan_gap_at_one_k_point_ev": 2.476}, "mean_of_all_stacks": {"electron_barrier_ev": 2.472, "hole_barrier_ev": 4.305, "percent_with_a_gap": 100.0}, "partly_crystallised": false, "strongest_bragg_peak_of_the_cations": 0.193, "closest_pair_across_without_hydrogen": {"atoms": "S–O", "angstrom": 2.87}, "hydrogens_on_no_anion": 0, "oxygens_with_two_or_more_hydrogens": 1, "silicons_with_under_four_anions": 0, "quench_ps": 14.1, "structure_from_learned_potential": {"lattice_angstrom": [[10.97, 0.0, 0.0], [-5.485, 9.5, 0.0], [0.0, 0.0, 28.309]], "sites_fractional": [["W", 0.1401, 0.6519, 0.06], ["S", 0.8071, 0.319, 0.0055], ["S", 0.8072, 0.3192, 0.1158], ["W", 0.3075, 0.986, 0.0608], ["S", 0.9727, 0.652, 0.0054], ["S", 0.9736, 0.6526, 0.1154], ["W", 0.141, 0.1526, 0.0609], ["S", 0.8064, 0.8195, 0.0058], ["S", 0.8078, 0.819, 0.1153], ["W", 0.3048, 0.4837, 0.0596], ["S", 0.9738, 0.1517, 0.0057], ["S", 0.9737, 0.1527, 0.116], ["W", 0.4732, 0.82, 0.0598], ["S", 0.1388, 0.4845, 0.0047], ["S", 0.1401, 0.4862, 0.1153], ["W", 0.4739, 0.3193, 0.0607], ["S", 0.1412, 0.9863, 0.0057], ["S", 0.1406, 0.9851, 0.1161], ["W", 0.6407, 0.6523, 0.0603], ["S", 0.307, 0.3175, 0.0051], ["S", 0.3074, 0.3202, 0.1157], ["W", 0.8069, 0.9855, 0.0609], ["S", 0.4741, 0.6526, 0.0048], ["S", 0.4703, 0.6511, 0.1134], ["W", 0.6405, 0.1524, 0.0607], ["S", 0.3067, 0.8201, 0.0049], ["S", 0.3066, 0.8181, 0.1151], ["W", 0.8065, 0.4852, 0.0607], ["S", 0.4739, 0.1525, 0.0055], ["S", 0.4741, 0.1527, 0.116], ["W", 0.974, 0.8195, 0.0605], ["S", 0.6409, 0.486, 0.0054], ["S", 0.6409, 0.4871, 0.1158], ["W", 0.9736, 0.319, 0.0606], ["S", 0.6416, 0.9866, 0.0053], ["S", 0.6393, 0.9845, 0.1156], ["O", 0.6497, 0.3822, 0.5125], ["Si", 0.4266, 0.6831, 0.6973], ["O", 0.427, 0.5334, 0.5153], ["O", 0.5955, 0.7887, 0.7029], ["O", 0.9558, 0.8283, 0.9167], ["O", 0.6355, 0.6468, 0.7707], ["Si", 0.6772, 0.5644, 0.316], ["O", 0.8582, 0.9568, 0.6749], ["Si", 0.7064, 0.9425, 0.6816], ["Si", 0.6242, 0.7786, 0.2548], ["Si", 0.2327, 0.7509, 0.3811], ["O", 0.0301, 0.0595, 0.7573], ["O", 0.9352, 0.1949, 0.8059], ["Si", 0.6695, 0.5428, 0.7414], ["O", 0.1962, 0.4502, 0.4579], ["O", 0.1251, 0.8611, 0.4674], ["Si", 0.0862, 0.2107, 0.6016], ["Si", 0.7219, 0.6128, 0.4156], ["O", 0.9183, 0.5568, 0.6768], ["O", 0.5254, 0.4314, 0.3341], ["Si", 0.14, 0.5007, 0.322], ["O", 0.8525, 0.3674, 0.5573], ["O", 0.6543, 0.7039, 0.4342], ["O", 0.3692, 0.9368, 0.2173], ["O", 0.8569, 0.6492, 0.4472], ["Mg", 0.1842, 0.9024, 0.238], ["Si", 0.8691, 0.2943, 0.7938], ["Si", 0.445, 0.6885, 0.5229], ["O", 0.9069, 0.7699, 0.6317], ["Si", 0.9161, 0.1398, 0.454], ["O", 0.3995, 0.1843, 0.356], ["O", 0.6923, 0.095, 0.5448], ["O", 0.0678, 0.1938, 0.4288], ["O", 0.5158, 0.7602, 0.8222], ["O", 0.9371, 0.2068, 0.5962], ["Si", 0.0248, 0.7093, 0.4462], ["Si", 0.1789, 0.3547, 0.4117], ["O", 0.2683, 0.7734, 0.8193], ["O", 0.0754, 0.6591, 0.7558], ["Mg", 0.129, 0.2293, 0.2509], ["O", 0.495, 0.7379, 0.5761], ["O", 0.9801, 0.9887, 0.845], ["O", 0.1801, 0.3009, 0.5562], ["O", 0.9375, 0.1897, 0.2506], ["O", 0.7679, 0.9246, 0.7887], ["O", 0.2881, 0.6654, 0.5164], ["O", 0.6419, 0.9508, 0.6312], ["Si", 0.4567, 0.3311, 0.3884], ["O", 0.4371, 0.9456, 0.5846], ["O", 0.6968, 0.5831, 0.6853], ["Si", 0.934, 0.5342, 0.733], ["O", 0.7659, 0.6565, 0.3607], ["O", 0.0074, 0.7522, 0.8351], ["O", 0.38, 0.7531, 0.6548], ["O", 0.9032, 0.4652, 0.2176], ["O", 0.7106, 0.0665, 0.7137], ["O", 0.0365, 0.7231, 0.2559], ["O", 0.112, 0.0356, 0.2473], ["O", 0.291, 0.7061, 0.4266], ["O", 0.5931, 0.1275, 0.3774], ["O", 0.1756, 0.9239, 0.773], ["Si", 0.4489, 0.2506, 0.7184], ["O", 0.6994, 0.2006, 0.7879], ["Si", 0.6649, 0.7667, 0.809], ["O", 0.4318, 0.9948, 0.3029], ["O", 0.8273, 0.9699, 0.4626], ["Si", 0.4941, 0.2623, 0.4943], ["O", 0.5989, 0.6409, 0.2868], ["O", 0.071, 0.7088, 0.3903], ["O", 0.3523, 0.6819, 0.7465], ["O", 0.7546, 0.7433, 0.8508], ["O", 0.2149, 0.4422, 0.2873], ["O", 0.7529, 0.5123, 0.6003], ["O", 0.652, 0.0695, 0.247], ["Si", 0.8559, 0.222, 0.5506], ["O", 0.3266, 0.9276, 0.3857], ["Si", 0.3532, 0.3928, 0.6514], ["Si", 0.9769, 0.9323, 0.6493], ["O", 0.5407, 0.3871, 0.7505], ["O", 0.4275, 0.218, 0.4412], ["Si", 0.5454, 0.0892, 0.558], ["O", 0.4684, 0.1014, 0.5088], ["Si", 0.7143, 0.3818, 0.5655], ["Si", 0.4842, 0.9517, 0.254], ["Si", 0.1986, 0.596, 0.4686], ["Si", 0.9349, 0.5611, 0.2654], ["O", 0.3813, 0.2792, 0.525], ["Si", 0.9292, 0.0459, 0.8001], ["Si", 0.7924, 0.0775, 0.2721], ["O", 0.5534, 0.8123, 0.4881], ["O", 0.2195, 0.4793, 0.8631], ["O", 0.1145, 0.4104, 0.3712], ["Si", 0.6047, 0.0928, 0.7466], ["Si", 0.8199, 0.6059, 0.6479], ["O", 0.5893, 0.2326, 0.5878], ["Si", 0.6682, 0.8522, 0.4463], ["O", 0.7707, 0.9164, 0.2682], ["Si", 0.1303, 0.7752, 0.7972], ["O", 0.9273, 0.3863, 0.745], ["O", 0.1819, 0.2941, 0.6475], ["O", 0.4923, 0.8051, 0.2628], ["O", 0.7756, 0.53, 0.2838], ["O", 0.6332, 0.9179, 0.4001], ["O", 0.995, 0.4906, 0.3042], ["O", 0.8086, 0.5432, 0.761], ["Si", 0.3497, 0.3936, 0.5482], ["Mg", 0.3082, 0.0019, 0.453], ["O", 0.3331, 0.3255, 0.2392], ["O", 0.0478, 0.5868, 0.4719], ["Mg", 0.3982, 0.4603, 0.2889], ["Si", 0.1486, 0.0257, 0.7393], ["Si", 0.4406, 0.0632, 0.3531], ["O", 0.9359, 0.2206, 0.5033], ["Si", 0.4846, 0.8453, 0.6121], ["O", 0.4265, 0.3029, 0.6675], ["O", 0.39, 0.5246, 0.6857], ["O", 0.0999, 0.9594, 0.6869], ["O", 0.6016, 0.4474, 0.4173], ["O", 0.7806, 0.0961, 0.3291], ["O", 0.5256, 0.1571, 0.7153], ["O", 0.6335, 0.7356, 0.201], ["O", 0.824, 0.1788, 0.4188], ["Si", 0.4066, 0.79, 0.791], ["Si", 0.9253, 0.8263, 0.861], ["O", 0.4879, 0.949, 0.7709], ["Si", 0.7104, 0.0797, 0.3798], ["O", 0.2957, 0.1692, 0.7414], ["O", 0.2461, 0.6716, 0.3352], ["O", 0.9113, 0.4004, 0.8389], ["O", 0.0468, 0.0462, 0.6065], ["O", 0.3244, 0.3618, 0.3949], ["O", 0.4186, 0.4486, 0.5997], ["H", 0.5486, 0.6909, 0.1822], ["H", 0.3757, 0.2726, 0.2277], ["H", 0.0131, 0.9695, 0.2522], ["H", 0.8953, 0.3745, 0.2231], ["H", 0.1241, 0.4593, 0.8577], ["H", 0.9738, 0.7578, 0.9299], ["H", 0.8774, 0.4661, 0.8378], ["H", 0.2722, 0.5787, 0.8687]]}, "structure_after_r2scan": {"lattice_angstrom": [[10.97, 0.0, 0.0], [-5.485, 9.5, 0.0], [0.0, 0.0, 28.309]], "sites_fractional": [["W", 0.1243, 0.6233, 0.0613], ["S", 0.7904, 0.2897, 0.0064], ["S", 0.7908, 0.2902, 0.1173], ["W", 0.2917, 0.9569, 0.0621], ["S", 0.9573, 0.6231, 0.0059], ["S", 0.958, 0.624, 0.1167], ["W", 0.1243, 0.1233, 0.062], ["S", 0.79, 0.7903, 0.0063], ["S", 0.7932, 0.7904, 0.1166], ["W", 0.2888, 0.455, 0.0611], ["S", 0.9575, 0.123, 0.0065], ["S", 0.9573, 0.1234, 0.1174], ["W", 0.4572, 0.7907, 0.0614], ["S", 0.1229, 0.4558, 0.0058], ["S", 0.1237, 0.4567, 0.117], ["W", 0.4576, 0.2903, 0.0617], ["S", 0.1265, 0.9584, 0.0068], ["S", 0.1242, 0.9558, 0.1175], ["W", 0.6248, 0.6235, 0.0616], ["S", 0.2903, 0.2888, 0.0061], ["S", 0.2905, 0.2902, 0.117], ["W", 0.7907, 0.9566, 0.0619], ["S", 0.4572, 0.6232, 0.0061], ["S", 0.4546, 0.6213, 0.1155], ["W", 0.6243, 0.1236, 0.0619], ["S", 0.291, 0.7909, 0.006], ["S", 0.2902, 0.7888, 0.117], ["W", 0.7906, 0.4566, 0.0617], ["S", 0.4578, 0.1235, 0.0065], ["S", 0.458, 0.1243, 0.1175], ["W", 0.9581, 0.7905, 0.0612], ["S", 0.6241, 0.4567, 0.0062], ["S", 0.6245, 0.4571, 0.1173], ["W", 0.957, 0.2899, 0.0617], ["S", 0.6246, 0.9573, 0.0063], ["S", 0.6236, 0.9565, 0.1173], ["O", 0.6557, 0.3906, 0.5125], ["Si", 0.433, 0.6904, 0.6972], ["O", 0.4319, 0.5406, 0.5148], ["O", 0.6019, 0.7962, 0.7024], ["O", 0.9596, 0.834, 0.9164], ["O", 0.643, 0.6557, 0.7698], ["Si", 0.679, 0.5719, 0.3152], ["O", 0.8648, 0.9641, 0.6741], ["Si", 0.713, 0.9497, 0.681], ["Si", 0.6247, 0.787, 0.2545], ["Si", 0.2361, 0.7599, 0.381], ["O", 0.0385, 0.0708, 0.7567], ["O", 0.941, 0.2026, 0.8058], ["Si", 0.6771, 0.551, 0.7411], ["O", 0.2, 0.458, 0.4579], ["O", 0.1288, 0.868, 0.4681], ["Si", 0.0923, 0.2171, 0.6009], ["Si", 0.7257, 0.621, 0.4147], ["O", 0.9258, 0.5647, 0.6768], ["O", 0.5269, 0.4396, 0.3338], ["Si", 0.1416, 0.5093, 0.3222], ["O", 0.8582, 0.3738, 0.5571], ["O", 0.6578, 0.7122, 0.433], ["O", 0.3652, 0.9417, 0.2187], ["O", 0.8601, 0.6575, 0.4467], ["Mg", 0.1777, 0.9068, 0.2354], ["Si", 0.8747, 0.3017, 0.7937], ["Si", 0.449, 0.6954, 0.5224], ["O", 0.9142, 0.7772, 0.6315], ["Si", 0.9194, 0.1473, 0.4531], ["O", 0.4017, 0.1923, 0.3563], ["O", 0.6974, 0.1017, 0.5445], ["O", 0.0713, 0.2015, 0.4281], ["O", 0.5239, 0.7687, 0.8216], ["O", 0.9428, 0.2125, 0.5955], ["Si", 0.028, 0.7172, 0.4462], ["Si", 0.182, 0.3631, 0.4115], ["O", 0.2766, 0.7855, 0.8189], ["O", 0.0831, 0.6683, 0.7555], ["Mg", 0.1292, 0.2388, 0.2495], ["O", 0.4999, 0.7449, 0.5755], ["O", 0.9874, 0.9965, 0.8444], ["O", 0.1859, 0.3075, 0.5557], ["O", 0.9374, 0.2005, 0.2504], ["O", 0.7761, 0.9326, 0.7876], ["O", 0.2919, 0.6722, 0.5162], ["O", 0.6476, 0.9577, 0.6307], ["Si", 0.4599, 0.3402, 0.3879], ["O", 0.4426, 0.9527, 0.5843], ["O", 0.7042, 0.5908, 0.6849], ["Si", 0.9418, 0.5429, 0.7331], ["O", 0.7692, 0.664, 0.3598], ["O", 0.0142, 0.7602, 0.8348], ["O", 0.3862, 0.7602, 0.6545], ["O", 0.9011, 0.4618, 0.219], ["O", 0.7181, 0.0743, 0.713], ["O", 0.0342, 0.7256, 0.2541], ["O", 0.1104, 0.044, 0.2457], ["O", 0.294, 0.7144, 0.4266], ["O", 0.5956, 0.1373, 0.3786], ["O", 0.1804, 0.9323, 0.7727], ["Si", 0.4567, 0.2583, 0.7177], ["O", 0.7053, 0.2079, 0.7872], ["Si", 0.6723, 0.7752, 0.8083], ["O", 0.4381, 0.0036, 0.3038], ["O", 0.8304, 0.9776, 0.4617], ["Si", 0.5003, 0.2707, 0.4939], ["O", 0.6017, 0.6501, 0.2868], ["O", 0.0746, 0.718, 0.3904], ["O", 0.3586, 0.6887, 0.7463], ["O", 0.7618, 0.7517, 0.85], ["O", 0.2153, 0.4498, 0.2874], ["O", 0.7601, 0.5193, 0.6003], ["O", 0.6509, 0.0755, 0.2459], ["Si", 0.8612, 0.2284, 0.5501], ["O", 0.3299, 0.9363, 0.3861], ["Si", 0.3596, 0.4001, 0.651], ["Si", 0.984, 0.9398, 0.6488], ["O", 0.5485, 0.395, 0.7497], ["O", 0.432, 0.2269, 0.4412], ["Si", 0.5508, 0.0964, 0.5577], ["O", 0.4748, 0.1097, 0.5084], ["Si", 0.7205, 0.3891, 0.5653], ["Si", 0.4834, 0.9579, 0.2541], ["Si", 0.202, 0.6039, 0.4684], ["Si", 0.9341, 0.5641, 0.265], ["O", 0.3877, 0.2864, 0.5252], ["Si", 0.9367, 0.0544, 0.7997], ["Si", 0.7916, 0.0855, 0.2711], ["O", 0.5571, 0.8192, 0.4876], ["O", 0.2269, 0.4989, 0.8557], ["O", 0.1171, 0.4198, 0.3716], ["Si", 0.6113, 0.0993, 0.746], ["Si", 0.8276, 0.6135, 0.6477], ["O", 0.5953, 0.2398, 0.5877], ["Si", 0.6712, 0.8602, 0.4454], ["O", 0.7721, 0.9252, 0.2669], ["Si", 0.1378, 0.7846, 0.7971], ["O", 0.9341, 0.3945, 0.745], ["O", 0.1881, 0.3008, 0.6469], ["O", 0.4928, 0.8125, 0.264], ["O", 0.7753, 0.5347, 0.2833], ["O", 0.6348, 0.9266, 0.3999], ["O", 0.996, 0.4992, 0.3054], ["O", 0.8163, 0.552, 0.7609], ["Si", 0.3554, 0.401, 0.5477], ["Mg", 0.3112, 0.0107, 0.453], ["O", 0.334, 0.3371, 0.2376], ["O", 0.0508, 0.5939, 0.4716], ["Mg", 0.3998, 0.4697, 0.2879], ["Si", 0.1557, 0.0349, 0.7389], ["Si", 0.4441, 0.072, 0.3534], ["O", 0.9404, 0.2279, 0.5026], ["Si", 0.4902, 0.8523, 0.6117], ["O", 0.4335, 0.3105, 0.6668], ["O", 0.3967, 0.5318, 0.6852], ["O", 0.1064, 0.9678, 0.6866], ["O", 0.605, 0.4559, 0.4169], ["O", 0.7784, 0.1025, 0.3283], ["O", 0.5327, 0.1641, 0.7145], ["O", 0.6297, 0.7419, 0.2009], ["O", 0.828, 0.1871, 0.4179], ["Si", 0.4125, 0.7962, 0.791], ["Si", 0.9319, 0.8341, 0.8608], ["O", 0.4953, 0.955, 0.77], ["Si", 0.712, 0.0882, 0.3794], ["O", 0.3038, 0.1773, 0.7407], ["O", 0.2491, 0.6801, 0.3352], ["O", 0.9154, 0.4061, 0.8391], ["O", 0.0536, 0.0529, 0.6057], ["O", 0.3274, 0.3704, 0.3948], ["O", 0.4244, 0.4563, 0.5991], ["H", 0.5432, 0.6805, 0.1843], ["H", 0.3761, 0.2877, 0.2236], ["H", 0.0107, 0.9808, 0.2506], ["H", 0.9022, 0.3756, 0.2253], ["H", 0.1279, 0.4689, 0.8576], ["H", 0.9782, 0.7637, 0.9292], ["H", 0.8787, 0.4695, 0.8394], ["H", 0.2684, 0.5656, 0.8812]]}, "definitions": "The barrier for holes is the channel's valence edge less the insulator's, and that for electrons is the insulator's conduction edge less the channel's. By our own rule, the glass's valence edge passes over one filled level for every 20 anions, which in oxides usually puts it 0.2 to 0.7 eV under the highest, and with nitrogen can put it further. Its conduction edge passes over up to as many empty levels that are spread over fewer than ten atoms.", "run_times": ["r²SCAN and HSE06 on the channel in our DFT code, 2 runs (3 to 12 atoms): 22 to 28 s each on 16 vCPUs (AMD EPYC, Intel Xeon).", "melt, quench and vibrations of the glass with PET-MAD, 6 runs (116 atoms): 1,085 to 1,237 s each on 4 vCPUs (Intel Xeon).", "r²SCAN relaxation of the glass in our DFT code, 6 runs (116 atoms): 180 to 485 s each on 16 vCPUs (AMD EPYC, Intel Xeon).", "levels of the glass in our DFT code, once with HSE06 and twice with dielectric-dependent PBE0, 6 runs (116 atoms): 208 to 313 s each on 16 vCPUs (AMD EPYC).", "melt and quench of the film with PET-MAD, 16 runs (140 atoms): 2,086 to 3,187 s each on 4 vCPUs (AMD EPYC).", "relaxation of the sheet on the film with PET-MAD and D3, 16 runs (176 atoms): 417 to 777 s each on 4 vCPUs (AMD EPYC).", "r²SCAN+rVV10 relaxation of the stack in our DFT code, 16 runs (176 atoms): 68 to 147 s each on 16 vCPUs (AMD EPYC, Intel Xeon)."]}